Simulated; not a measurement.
{"formula": "C10H8CdCl2N2", "space_group": "Pban", "property": "orbital make-up of the electronic states", "method": {"name": "r²SCAN+rVV10, with Löwdin's projections of the states", "program": "our DFT code", "known_error": "In our tests on 61 crystals, our DFT code and VASP agreed within 0.05 eV on a centre and 1 point on a share nine times in ten, but another choice of orbitals often changes a share by 10 to 60% of itself, and typically moves a centre by 0.1 eV, or by 0.3 for an early metal's d and 0.7 for a metal's p."}, "notes": ["Our DFT code projects the states on free atoms' orbitals, made orthogonal by Löwdin's method, and our own script averages over energy, so counts and shares are approximate.", "A shell's centre is the mean energy of the middle 80% of its filled states, over all its element's atoms, and its marks are the means around their 10% and 90% points. Its count includes its share of the bonds, so a formally empty shell has one too.", "What a shell has below the lowest energy that is counted, as in the 2s bands of N, O and F, is left out, so its count can be short.", "In our tests against measurement (in arXiv:1505.05245 and arXiv:2007.11150), r²SCAN put the d states of Zn and Cd 1.6 to 3.2 eV too high.", "Energies are from the valence-band top, and states are counted down to −12 eV, or −17 for Cd 4d. A shell may have gaps between its marks, so its centre is a mean and needn't be a level. Weight in a distant band can pull a mark far out, and the centre too.", "The shares of the highest filled and the lowest empty state are means over any states that are degenerate with them. Those within 0.3 eV can differ, since a flatter band nearby can outweigh that state.", "The rest of the states lies in shells that aren't named, such as most elements' outer s, or in no orbital, as between the atoms. Most metals' empty p shells aren't projected on, so their neighbours' counts and shares take in part of that weight.", "The remaining notes are on the crystal's structure and ground state.", "The gap in r²SCAN+rVV10 is typically 20 to 30% too narrow, by our tests."], "structure": {"origin_choice": 2, "cell": {"a": 11.729, "b": 12.008, "c": 3.721}, "sites": [["N", "4g", 0.0506, 0.25, 0], ["H", "8m", 0.0429, 0.0869, 0.1677], ["H", "8m", 0.1686, 0.5783, 0.1708], ["Cd", "2a", 0.25, 0.25, 0], ["C", "4g", 0.6872, 0.25, 0], ["C", "8m", 0.0079, 0.6585, 0.0904], ["C", "8m", 0.1258, 0.6545, 0.0914], ["Cl", "4j", 0.25, 0.094, 0.5]], "relaxed_in": "r²SCAN+rVV10", "starting_structure": "a measured one from the Crystallography Open Database"}, "values": {"filled_shells": {"N 2p": {"electrons_per_atom": 3.6, "centre_eV": -3.92, "lower_mark_eV": -9.3, "upper_mark_eV": -0.6}, "H 1s": {"electrons_per_atom": 0.7, "centre_eV": -5.5, "lower_mark_eV": -9.7, "upper_mark_eV": -2.7}, "Cd 4d": {"electrons_per_atom": 10.0, "centre_eV": -6.15, "lower_mark_eV": -6.6, "upper_mark_eV": -5.2}, "C 2p": {"electrons_per_atom": 2.8, "centre_eV": -4.6, "lower_mark_eV": -9.6, "upper_mark_eV": -0.8}, "Cl 3p": {"electrons_per_atom": 5.7, "centre_eV": -1.09, "lower_mark_eV": -2.9, "upper_mark_eV": -0.3}}, "shares_within_0.3_eV_of_the_valence_band_top_percent": {"Cl 3p": 54, "N 2p": 22, "C 2p": 9, "Cd 4d": 7, "H 1s": 2, "the rest": 6}, "shares_within_0.3_eV_of_the_conduction_band_bottom_percent": {"C 2p": 67, "N 2p": 28, "the rest": 4}, "shares_of_the_highest_filled_state_percent": {"Cl 3p": 90, "Cd 4d": 6, "C 2p": 4}, "shares_of_the_lowest_empty_state_percent": {"C 2p": 68, "N 2p": 28, "the rest": 4}}, "ground_state": {"method": "r²SCAN+rVV10", "program": "our DFT code", "energy_above_hull_meV_per_atom": 189, "magnetic_order": "none"}, "run_times": {"this_property": ["Our DFT code, r²SCAN+rVV10 single point with density of states (46 atoms, 63 k-points, 375-point k-mesh for the density of states): 51 s on 16 vCPUs (AMD EPYC)."]}}